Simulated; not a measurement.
{"material": "amorphous La₆₁Hf₃₉ oxide", "nominal_atomic_percent": {"Hf": 14.47, "La": 22.63, "O": 62.89}, "how_its_cells_were_made": "The learned potential PET-MAD-S 1.6 cooled 6 melts of about 97 atoms (starting temperature 4300 to 4500 K) at 94 to 300 K/ps, with its pressure corrected to DFT's, to 45% of their starting temperature, and then to 300 K in a few ps. VASP, in r²SCAN+rVV10 without spin, then relaxed each glass's atoms and volume at 0 K. Springs kept the hot anions from pairing. So fast a quench leaves more disorder than a real glass has, and the composition may really crystallise or unmix.", "cell": "Number 2 of 6. One cell's values scatter about the glass's.", "atoms_in_the_cell": {"Hf": 14, "La": 22, "O": 61}, "structure": {"method": "A learned potential's quench, last relaxed in r²SCAN+rVV10 by our DFT code.", "cubic_cell_side_angstrom": 11.425, "positions_angstrom": {"Hf": [[2.18, 1.55, 9.99], [8.89, 10.07, 5.95], [4.49, 6.8, 1.76], [2.08, 1.05, 6.01], [5.73, 0.11, 6.87], [7.77, 1.61, 4.05], [11.04, 1.74, 0.7], [11.11, 5.33, 1.71], [8.79, 7.67, 10.05], [5.92, 1.84, 10.07], [8.4, 6.46, 7.12], [5.85, 1.02, 1.69], [2.63, 9.58, 8.38], [7.87, 7.22, 1.58]], "La": [[1.68, 9.23, 4.78], [3.56, 3.59, 0.71], [0.23, 7.31, 7.5], [8.55, 10.94, 10.07], [0.59, 8.36, 0.41], [11.22, 0.53, 8.06], [2.41, 0.14, 2.07], [6.3, 5.17, 9.56], [2.86, 6.47, 10.02], [2.49, 5.57, 4.38], [11.26, 4.23, 9.51], [10.1, 10.58, 2.62], [5.14, 7.81, 7.19], [3.32, 3.88, 7.58], [7.81, 3.85, 1.18], [4.52, 2.4, 4.47], [6.8, 5.02, 4.65], [8.1, 2.61, 7.51], [10.11, 7.23, 4.24], [5.16, 9.59, 11.11], [11.03, 3.46, 5.38], [5.95, 9.39, 3.57]], "O": [[0.85, 7.07, 5.17], [2.41, 3.67, 9.99], [6.07, 0.37, 3.62], [4.1, 7.75, 3.62], [7.68, 2.96, 9.98], [6.65, 1.66, 5.83], [6.8, 10.01, 5.95], [4.04, 1.22, 10.68], [9.07, 11.3, 7.45], [1.37, 8.23, 9.34], [3.42, 5.18, 2.39], [1.9, 10.99, 9.7], [0.64, 5.83, 11.38], [9.17, 5.72, 2.4], [7.34, 4.73, 7.27], [8.79, 3.06, 4.95], [4.04, 1.88, 2.26], [10.34, 2.94, 7.73], [6.55, 0.22, 11.32], [9.77, 6.26, 8.79], [10.1, 0.02, 0.32], [0.04, 1.85, 10.06], [11.36, 1.08, 2.53], [0.11, 1.24, 5.86], [7.21, 7.22, 8.62], [8.22, 8.57, 3.12], [9.56, 7.95, 0.55], [9.38, 8.22, 6.6], [2.71, 0.03, 4.37], [4.57, 4.65, 5.34], [1.66, 1.86, 0.6], [4.45, 10.17, 7.51], [6.47, 5.87, 2.39], [1.26, 5.32, 7.99], [8.0, 1.48, 2.0], [8.78, 11.35, 4.4], [6.97, 7.05, 5.74], [1.94, 1.82, 7.98], [6.62, 0.62, 8.56], [5.82, 2.82, 0.49], [9.94, 9.17, 9.46], [6.03, 8.21, 1.43], [4.09, 8.47, 9.37], [4.71, 10.7, 1.71], [5.14, 3.18, 8.84], [0.5, 4.52, 3.3], [2.68, 8.17, 6.84], [4.42, 5.89, 8.32], [4.68, 5.63, 11.4], [1.53, 10.62, 6.9], [0.95, 9.8, 2.26], [6.46, 3.1, 3.28], [0.18, 7.14, 2.36], [10.7, 9.56, 4.8], [10.26, 3.61, 0.7], [7.39, 9.08, 10.54], [3.19, 7.87, 0.64], [9.77, 5.6, 5.86], [4.13, 1.28, 6.5], [2.21, 3.06, 5.38], [7.84, 6.07, 11.25]]}}, "density": {"method": "The volume that VASP's r²SCAN+rVV10 gave after the learned potential's quench.", "known_error": "It was 4% from the measured density (root mean square) in 45 oxide glasses and dense films.", "g_per_cm3": 7.27}, "thermal_conductivity": {"method": "Calculated by the harmonic theory of Allen and Feldman, in r²SCAN+rVV10 without spin, by our plane-wave PAW DFT code. That relaxed the cell's atoms again at its volume, to 0.003 eV/Å, and found its force constants by perturbation theory, at 500 eV and Γ. They were interpolated to 4×4×4 wavevectors, with the long-ranged forces of the Born charges. A mode's diffusivity sums its couplings to the others by the heat flux, and we gave that sum's delta function a Gaussian's standard deviation of 0.94 meV, which is four spacings of the lower half of the modes. The modes have Bose–Einstein statistics, and the structure is frozen at every temperature. Anharmonicity, the long free paths of sound waves, any electrons' heat and a film's interfaces are left out.", "known_error": "It usually reads low, and it failed its check on films. For about 55 bulk oxide glasses at room temperature, it gave a median 0.8 of the measured value, and 0.65 to 1.1 for eight in ten. About a quarter of those were measured as diffusivities, which we multiplied by our own heat capacities. For 19 oxide and nitride films the median was 0.8 too, but that range was 0.5 to 1.6, and it predicted the changes between one laboratory's films no better than assuming none. In–Zn and In–Ga–Zn oxides read 0.45 to 0.75, and no oxide of Hf or Zr could be checked. Other temperatures are nearly unchecked, and the cold values can be much lower still, as Si₃N₄'s was at 100 K.", "at_300_k_w_per_m_k": 0.699, "along_x_y_and_z_at_300_k_w_per_m_k": [0.685, 0.716, 0.695], "by_temperature_w_per_m_k": {"100 K": 0.4, "150 K": 0.523, "200 K": 0.606, "250 K": 0.662, "300 K": 0.699, "400 K": 0.743, "500 K": 0.766, "600 K": 0.78}}, "dielectric_response": {"method": "Perturbation theory in r²SCAN+rVV10 by our DFT code, on a shifted 2×2×2 mesh, with the ions' part from the harmonic modes at Γ. One soft mode can dominate that part in a cell.", "known_error": "These weren't themselves checked against measurements. In 356 oxide cells both constants were a median 2% above those of a method in VASP, whose static constant erred by about 25% against measured oxides. That one was 1.6 to 1.8 times too high for five of nine films with much La or Zr, and only 0.4 to 0.6 of the four highest measured constants, those of Nb₂O₅, SrTa₂O₆, LaLuO₃ and a bismuth borate.", "electronic_dielectric_constant": 4.22, "static_dielectric_constant": 22.0, "mean_born_charges_e": {"Hf": 4.72, "La": 4.14, "O": -2.58}}, "notes_on_the_results": {"remarks": ["2 of the 6 melts showed Bragg peaks at first, and ended amorphous only when cooled again, faster."]}, "run_times": ["r²SCAN+rVV10 relaxation, perturbation theory with a field and Allen–Feldman sums in our DFT code (97 atoms): 778 s on 16 vCPUs (AMD EPYC)."]}